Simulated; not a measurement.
{"material": "amorphous Nd₀.₈Hf₀.₂O₁.₁₆N₀.₂₉ on Ge", "family": "amorphous insulators on silicon, germanium and other cubic channels", "design": {"channel": "Ge", "host": "Nd", "guest": "Hf", "share": 0.2, "nitrogen": 0.2}, "what": "one periodic stack of amorphous Nd₀.₈Hf₀.₂O₁.₁₆N₀.₂₉ and Ge(001), with two interfaces", "formula": "Hf10Nd39Ge88N17O69", "method": "A stack is periodic, with two abrupt interfaces on Ge(001), and has no native oxide, interlayer, hydrogen or fixed charge. The insulator has just enough extra anions to take the electrons of the faces' cut bonds. The insulator was melted and quenched between the faces by the learned potential PET-MAD, with every mass set to 25 u, under restraints that keep the channel whole, its back bonds free of anions, the anions apart and the film unpolarised. Then r²SCAN relaxed it for up to about eight steps at one k-point, with the channel's inner planes held, and lined up the two sides by the potentials at their atoms. The insulator's edges are medians over 6 cells of the glass alone, which PET-MAD quenched and r²SCAN relaxed. They are from PBE0 with 1/ε∞ of exact exchange, in one snapshot of PET-MAD's zero-point and 300 K vibrations. The channel's edges are HSE06's at r²SCAN's lattice, with the valence edge raised as spin–orbit coupling raises r²SCAN's. The code is our DFT code, but for the channel's lattice and spin–orbit shift and the glass's ε∞, which are VASP's.", "check_against_measurements": {"summary": "This method failed its check, against internal photoemission from one group on 12 channels and photoemission from seven groups on silicon. Between channels, a change in the insulator's conduction edge over the channel's valence edge was 0.68 eV off (root mean square), where 0.5 was allowed and predicting no change gives 0.70. A change of insulator was 0.69 eV off for electrons, against 0.64, and 0.87 for holes, against 0.92. Without silica, both were about twice as far off as predicting no change. Against internal photoemission, the conduction edges of insulators other than silica lay 0.5 eV too low on silicon, on average, and 0.5 eV too high on germanium. Barriers for holes were 0.7 eV too high on average, and Al₂O₃'s and HfO₂'s on silicon 0.9 to 2.3 eV too high. Nine of the alloy channels weren't compared, SiGe among them. The channel's gap, which the barrier for electrons subtracts, is unchecked, as are the density, the permittivity and the bonds.", "properties": {}}, "known_limit": "Where our DFT code holds a lanthanide's 4f shell in the core, it uses pslibrary's PAW files with an added f projector. That projector was set by agreement with VASP, so a repeat in VASP isn't wholly independent.", "caveats": ["The potential feels no long-range field, and it sets where the ions near the interface end up, and so the interface's dipole. Melting eight pairs again in r²SCAN moved their mean barriers by up to 0.7 eV, and the standard errors leave that out.", "A stack has a gap if r²SCAN gives it over 0.3 eV at its one k-point. The others are averaged in, and the mean is unsound if they are the majority.", "The learned potential treated Nd as La. DFT has Nd with its 4f shell in the core, so the edges leave out any 4f levels.", "By our own rule, a cell is partly crystallised if its cations' strongest Bragg peak is over half a perfect crystal's. Glassy ones have 0.15 to 0.4 of it, and some lie between.", "The hybrid's gaps of these glasses can miss those of real films by about 2 eV either way. Silica's is 9.9 eV against a measured 8.9 (Afanas'ev and Stesmans, 2000)."], "this_stack": {"electron_barrier_ev": 2.223, "hole_barrier_ev": 0.91, "r2scan_gap_at_one_k_point_ev": 0.402}, "mean_of_all_stacks": {"electron_barrier_ev": null, "hole_barrier_ev": null, "percent_with_a_gap": 30.0}, "partly_crystallised": false, "strongest_bragg_peak_of_the_cations": 0.335, "mean_atom_of_the_channel_faces": {"bonds_to_insulator_anions": 1.812, "bonds_to_insulator_cations": 0.0, "bonds_along_the_face": 0.0, "share_with_under_four_bonds": 0.188}, "largest_force_left_ev_angstrom": 0.528, "quench_ps": 13.8, "structure_from_learned_potential": {"lattice_angstrom": [[11.361, 0.0, 0.0], [0.0, 11.361, 0.0], [0.0, 0.0, 34.446]], "sites_fractional": [["Ge", 0.0448, 0.0327, 0.4122], ["Ge", 0.2558, 0.2453, 0.4245], ["Ge", 0.9666, 0.4856, 0.412], ["Ge", 0.2882, 0.7862, 0.4163], ["Ge", 0.4903, 0.9854, 0.403], ["Ge", 0.761, 0.2754, 0.4242], ["Ge", 0.5049, 0.535, 0.4192], ["Ge", 0.7244, 0.7298, 0.4086], ["Ge", 0.1307, 0.3715, 0.3775], ["Ge", 0.367, 0.1363, 0.3714], ["Ge", 0.1358, 0.8765, 0.3726], ["Ge", 0.3735, 0.6332, 0.3721], ["Ge", 0.6183, 0.3772, 0.3774], ["Ge", 0.8767, 0.1379, 0.3755], ["Ge", 0.6271, 0.8705, 0.3652], ["Ge", 0.8697, 0.6249, 0.3684], ["Ge", 0.0048, 0.2544, 0.3318], ["Ge", 0.2522, 0.0029, 0.3297], ["Ge", 0.0028, 0.7527, 0.3314], ["Ge", 0.2479, 0.4999, 0.3329], ["Ge", 0.5015, 0.2539, 0.3318], ["Ge", 0.7581, 0.0054, 0.331], ["Ge", 0.4979, 0.7468, 0.328], ["Ge", 0.7428, 0.495, 0.3308], ["Ge", 0.125, 0.125, 0.2886], ["Ge", 0.375, 0.375, 0.2886], ["Ge", 0.125, 0.625, 0.2886], ["Ge", 0.375, 0.875, 0.2886], ["Ge", 0.625, 0.125, 0.2886], ["Ge", 0.875, 0.375, 0.2886], ["Ge", 0.625, 0.625, 0.2886], ["Ge", 0.875, 0.875, 0.2886], ["Ge", 0.0, 0.0, 0.2474], ["Ge", 0.25, 0.25, 0.2474], ["Ge", 0.0, 0.5, 0.2474], ["Ge", 0.25, 0.75, 0.2474], ["Ge", 0.5, 0.0, 0.2474], ["Ge", 0.75, 0.25, 0.2474], ["Ge", 0.5, 0.5, 0.2474], ["Ge", 0.75, 0.75, 0.2474], ["Ge", 0.125, 0.375, 0.2061], ["Ge", 0.375, 0.125, 0.2061], ["Ge", 0.125, 0.875, 0.2061], ["Ge", 0.375, 0.625, 0.2061], ["Ge", 0.625, 0.375, 0.2061], ["Ge", 0.875, 0.125, 0.2061], ["Ge", 0.625, 0.875, 0.2061], ["Ge", 0.875, 0.625, 0.2061], ["Ge", 0.0, 0.25, 0.1649], ["Ge", 0.25, 0.0, 0.1649], ["Ge", 0.0, 0.75, 0.1649], ["Ge", 0.25, 0.5, 0.1649], ["Ge", 0.5, 0.25, 0.1649], ["Ge", 0.75, 0.0, 0.1649], ["Ge", 0.5, 0.75, 0.1649], ["Ge", 0.75, 0.5, 0.1649], ["Ge", 0.125, 0.125, 0.1237], ["Ge", 0.375, 0.375, 0.1237], ["Ge", 0.125, 0.625, 0.1237], ["Ge", 0.375, 0.875, 0.1237], ["Ge", 0.625, 0.125, 0.1237], ["Ge", 0.875, 0.375, 0.1237], ["Ge", 0.625, 0.625, 0.1237], ["Ge", 0.875, 0.875, 0.1237], ["Ge", 0.9986, 0.0044, 0.0812], ["Ge", 0.2565, 0.2471, 0.079], ["Ge", 0.0052, 0.4928, 0.0826], ["Ge", 0.253, 0.7498, 0.0843], ["Ge", 0.5014, 0.9995, 0.0816], ["Ge", 0.754, 0.2452, 0.08], ["Ge", 0.5056, 0.4912, 0.0798], ["Ge", 0.7527, 0.7456, 0.0828], ["Ge", 0.1315, 0.3769, 0.038], ["Ge", 0.3886, 0.1246, 0.0359], ["Ge", 0.1347, 0.8828, 0.044], ["Ge", 0.3699, 0.6194, 0.0438], ["Ge", 0.6317, 0.3627, 0.0351], ["Ge", 0.8729, 0.1165, 0.0354], ["Ge", 0.6293, 0.8703, 0.0426], ["Ge", 0.8778, 0.6186, 0.0432], ["Ge", 0.9946, 0.2616, 0.9968], ["Ge", 0.2791, 0.9733, 0.9975], ["Ge", 0.021, 0.7388, 0.0104], ["Ge", 0.2186, 0.5428, 0.9987], ["Ge", 0.5415, 0.2074, 0.9896], ["Ge", 0.7318, 0.9902, 0.9945], ["Ge", 0.4893, 0.7536, 0.0051], ["Ge", 0.78, 0.4805, 0.997], ["N", 0.6494, 0.9771, 0.8804], ["N", 0.1224, 0.6576, 0.9784], ["O", 0.1922, 0.012, 0.6155], ["N", 0.3092, 0.3968, 0.8286], ["O", 0.9739, 0.2117, 0.8672], ["O", 0.2427, 0.7178, 0.4597], ["O", 0.2501, 0.669, 0.6831], ["Hf", 0.0696, 0.1078, 0.4955], ["Nd", 0.4878, 0.5243, 0.8221], ["N", 0.2923, 0.5632, 0.5361], ["Nd", 0.465, 0.0435, 0.9074], ["O", 0.9813, 0.9493, 0.8921], ["Hf", 0.2921, 0.92, 0.5703], ["O", 0.8733, 0.9017, 0.5247], ["N", 0.6968, 0.6255, 0.5996], ["N", 0.8666, 0.3875, 0.4387], ["Hf", 0.0112, 0.1783, 0.8091], ["O", 0.6434, 0.0203, 0.5175], ["O", 0.3796, 0.8546, 0.9845], ["Nd", 0.2791, 0.3964, 0.9029], ["Nd", 0.0115, 0.8796, 0.8254], ["Hf", 0.5431, 0.72, 0.6214], ["Nd", 0.6867, 0.8228, 0.5453], ["Nd", 0.6251, 0.5488, 0.7254], ["O", 0.1351, 0.193, 0.7667], ["O", 0.4614, 0.5644, 0.6177], ["O", 0.2048, 0.9751, 0.7121], ["Nd", 0.8426, 0.1808, 0.6413], ["N", 0.3954, 0.8926, 0.4333], ["O", 0.1586, 0.5648, 0.772], ["O", 0.8109, 0.3756, 0.6426], ["O", 0.7495, 0.907, 0.7201], ["O", 0.1517, 0.7446, 0.8862], ["O", 0.5432, 0.6939, 0.5193], ["Nd", 0.2388, 0.3759, 0.7613], ["Nd", 0.982, 0.9369, 0.5806], ["Hf", 0.16, 0.6082, 0.5728], ["Nd", 0.6086, 0.4045, 0.9123], ["Hf", 0.8184, 0.0523, 0.7428], ["O", 0.7436, 0.5218, 0.9495], ["O", 0.4134, 0.5507, 0.8869], ["O", 0.549, 0.4151, 0.6802], ["Nd", 0.1825, 0.2025, 0.588], ["Hf", 0.3736, 0.6722, 0.4993], ["N", 0.8039, 0.6683, 0.5207], ["Nd", 0.5469, 0.8883, 0.8236], ["Nd", 0.5502, 0.9086, 0.7057], ["O", 0.4253, 0.0525, 0.8373], ["Nd", 0.7787, 0.013, 0.465], ["N", 0.9055, 0.0419, 0.7942], ["N", 0.442, 0.8831, 0.7615], ["O", 0.0387, 0.2257, 0.9488], ["O", 0.3555, 0.2831, 0.612], ["Nd", 0.1436, 0.6024, 0.8375], ["Nd", 0.8017, 0.0745, 0.9057], ["Hf", 0.8511, 0.5778, 0.568], ["O", 0.7994, 0.8141, 0.4449], ["O", 0.4468, 0.8423, 0.8909], ["O", 0.5151, 0.0861, 0.6779], ["O", 0.1632, 0.782, 0.5848], ["Nd", 0.6553, 0.7779, 0.9091], ["N", 0.8224, 0.4125, 0.5452], ["O", 0.9196, 0.1264, 0.7038], ["O", 0.3057, 0.51, 0.9581], ["Nd", 0.1287, 0.0958, 0.8998], ["O", 0.1317, 0.0543, 0.8323], ["Nd", 0.9213, 0.3821, 0.9064], ["O", 0.0966, 0.4719, 0.8868], ["O", 0.9015, 0.1205, 0.5816], ["O", 0.3137, 0.199, 0.8849], ["Nd", 0.8172, 0.7491, 0.6562], ["O", 0.7967, 0.9082, 0.9551], ["Nd", 0.963, 0.7448, 0.4848], ["O", 0.5486, 0.3179, 0.8484], ["O", 0.4823, 0.2691, 0.9461], ["Nd", 0.3307, 0.4612, 0.6548], ["Nd", 0.6264, 0.4261, 0.6129], ["Nd", 0.7254, 0.3153, 0.8044], ["O", 0.7652, 0.4579, 0.862], ["O", 0.1665, 0.4828, 0.6128], ["O", 0.6705, 0.8594, 0.615], ["O", 0.8452, 0.6986, 0.888], ["O", 0.56, 0.3612, 0.5336], ["O", 0.0148, 0.5632, 0.4542], ["Nd", 0.482, 0.1155, 0.6116], ["Nd", 0.2766, 0.0109, 0.779], ["O", 0.9547, 0.6331, 0.6143], ["Nd", 0.9907, 0.46, 0.6544], ["O", 0.4117, 0.8508, 0.6099], ["O", 0.3106, 0.3071, 0.7019], ["O", 0.9078, 0.1731, 0.4965], ["O", 0.025, 0.5814, 0.5383], ["Nd", 0.5087, 0.2453, 0.721], ["O", 0.442, 0.5897, 0.7603], ["N", 0.6266, 0.0847, 0.9687], ["O", 0.7499, 0.2699, 0.913], ["O", 0.9295, 0.3317, 0.7922], ["O", 0.0489, 0.2503, 0.6402], ["O", 0.5797, 0.3877, 0.7668], ["O", 0.356, 0.8446, 0.522], ["O", 0.1813, 0.8185, 0.7971], ["O", 0.1397, 0.258, 0.5198], ["Nd", 0.7427, 0.216, 0.5415], ["O", 0.9535, 0.6609, 0.8148], ["O", 0.8996, 0.3828, 0.9819], ["O", 0.3816, 0.204, 0.7756], ["N", 0.6321, 0.6974, 0.8414], ["O", 0.7596, 0.5282, 0.7839], ["O", 0.0673, 0.3986, 0.7135], ["O", 0.849, 0.5901, 0.7008], ["O", 0.6867, 0.158, 0.7537], ["Hf", 0.3994, 0.2368, 0.8327], ["Nd", 0.3326, 0.712, 0.9237], ["Nd", 0.4467, 0.0101, 0.4941], ["Nd", 0.1251, 0.1712, 0.6979], ["Hf", 0.7883, 0.6144, 0.8372], ["Nd", 0.1701, 0.8474, 0.6591], ["O", 0.9938, 0.9687, 0.4578], ["N", 0.6359, 0.6209, 0.4321], ["Nd", 0.6559, 0.5324, 0.4975], ["Nd", 0.953, 0.5196, 0.7557], ["O", 0.6596, 0.2104, 0.6031], ["O", 0.9706, 0.879, 0.6467], ["Nd", 0.9896, 0.7731, 0.9247], ["O", 0.2467, 0.0067, 0.9488], ["O", 0.1294, 0.0017, 0.5373], ["N", 0.1443, 0.1326, 0.4397], ["N", 0.441, 0.5146, 0.4681], ["O", 0.582, 0.7146, 0.6776], ["Nd", 0.3728, 0.3781, 0.5154], ["N", 0.3686, 0.0761, 0.5551], ["Nd", 0.9833, 0.401, 0.5005], ["O", 0.5321, 0.6973, 0.9598], ["O", 0.5822, 0.0471, 0.4398], ["Nd", 0.2924, 0.7174, 0.7466]]}, "structure_after_r2scan": {"lattice_angstrom": [[11.361, 0.0, 0.0], [0.0, 11.361, 0.0], [0.0, 0.0, 34.446]], "sites_fractional": [["Ge", 0.0441, 0.0248, 0.4156], ["Ge", 0.2512, 0.2418, 0.4278], ["Ge", 0.9728, 0.4857, 0.4134], ["Ge", 0.2896, 0.7909, 0.4181], ["Ge", 0.4966, 0.9878, 0.4084], ["Ge", 0.7778, 0.2842, 0.4029], ["Ge", 0.4969, 0.5402, 0.4239], ["Ge", 0.7253, 0.7182, 0.4134], ["Ge", 0.1346, 0.3714, 0.3776], ["Ge", 0.3694, 0.1341, 0.3735], ["Ge", 0.1357, 0.876, 0.3731], ["Ge", 0.3727, 0.6345, 0.3729], ["Ge", 0.6031, 0.3846, 0.3755], ["Ge", 0.8834, 0.1183, 0.3726], ["Ge", 0.6287, 0.8661, 0.3694], ["Ge", 0.871, 0.6246, 0.3696], ["Ge", 0.0064, 0.2554, 0.3323], ["Ge", 0.2539, 0.0035, 0.3308], ["Ge", 0.0021, 0.7521, 0.3314], ["Ge", 0.2485, 0.5005, 0.3325], ["Ge", 0.4979, 0.2496, 0.3309], ["Ge", 0.7521, 0.9983, 0.3306], ["Ge", 0.4993, 0.7476, 0.3296], ["Ge", 0.7444, 0.4963, 0.3313], ["Ge", 0.125, 0.125, 0.2886], ["Ge", 0.375, 0.375, 0.2886], ["Ge", 0.125, 0.625, 0.2886], ["Ge", 0.375, 0.875, 0.2886], ["Ge", 0.625, 0.125, 0.2886], ["Ge", 0.875, 0.375, 0.2886], ["Ge", 0.625, 0.625, 0.2886], ["Ge", 0.875, 0.875, 0.2886], ["Ge", 0.0, 0.0, 0.2474], ["Ge", 0.25, 0.25, 0.2474], ["Ge", 0.0, 0.5, 0.2474], ["Ge", 0.25, 0.75, 0.2474], ["Ge", 0.5, 0.0, 0.2474], ["Ge", 0.75, 0.25, 0.2474], ["Ge", 0.5, 0.5, 0.2474], ["Ge", 0.75, 0.75, 0.2474], ["Ge", 0.125, 0.375, 0.2061], ["Ge", 0.375, 0.125, 0.2061], ["Ge", 0.125, 0.875, 0.2061], ["Ge", 0.375, 0.625, 0.2061], ["Ge", 0.625, 0.375, 0.2061], ["Ge", 0.875, 0.125, 0.2061], ["Ge", 0.625, 0.875, 0.2061], ["Ge", 0.875, 0.625, 0.2061], ["Ge", 0.0, 0.25, 0.1649], ["Ge", 0.25, 0.0, 0.1649], ["Ge", 0.0, 0.75, 0.1649], ["Ge", 0.25, 0.5, 0.1649], ["Ge", 0.5, 0.25, 0.1649], ["Ge", 0.75, 0.0, 0.1649], ["Ge", 0.5, 0.75, 0.1649], ["Ge", 0.75, 0.5, 0.1649], ["Ge", 0.125, 0.125, 0.1237], ["Ge", 0.375, 0.375, 0.1237], ["Ge", 0.125, 0.625, 0.1237], ["Ge", 0.375, 0.875, 0.1237], ["Ge", 0.625, 0.125, 0.1237], ["Ge", 0.875, 0.375, 0.1237], ["Ge", 0.625, 0.625, 0.1237], ["Ge", 0.875, 0.875, 0.1237], ["Ge", 0.9957, 0.0073, 0.082], ["Ge", 0.255, 0.249, 0.0794], ["Ge", 0.0044, 0.4944, 0.0818], ["Ge", 0.2512, 0.7503, 0.0835], ["Ge", 0.5003, 0.9993, 0.0817], ["Ge", 0.7534, 0.2462, 0.0802], ["Ge", 0.5032, 0.4928, 0.0802], ["Ge", 0.7502, 0.7472, 0.0833], ["Ge", 0.1315, 0.3774, 0.0372], ["Ge", 0.3868, 0.126, 0.0364], ["Ge", 0.1319, 0.8923, 0.0431], ["Ge", 0.3689, 0.6195, 0.0428], ["Ge", 0.6274, 0.3624, 0.0358], ["Ge", 0.8719, 0.1185, 0.0355], ["Ge", 0.6245, 0.8675, 0.0425], ["Ge", 0.8683, 0.6183, 0.0419], ["Ge", 0.9926, 0.2645, 0.9967], ["Ge", 0.278, 0.9789, 0.9966], ["Ge", 0.0358, 0.7237, 0.0178], ["Ge", 0.2235, 0.5387, 0.9969], ["Ge", 0.5418, 0.2038, 0.9904], ["Ge", 0.7304, 0.9899, 0.9971], ["Ge", 0.4829, 0.7547, 0.0036], ["Ge", 0.774, 0.4754, 0.9966], ["N", 0.6367, 0.9805, 0.8818], ["N", 0.1225, 0.6586, 0.981], ["O", 0.1663, 0.9969, 0.6163], ["N", 0.2961, 0.3982, 0.8299], ["O", 0.9661, 0.2209, 0.8706], ["O", 0.2402, 0.7145, 0.459], ["O", 0.217, 0.7221, 0.6919], ["Hf", 0.055, 0.1076, 0.4978], ["Nd", 0.4663, 0.5321, 0.8234], ["N", 0.272, 0.5633, 0.5385], ["Nd", 0.4512, 0.0519, 0.908], ["O", 0.9652, 0.9595, 0.8948], ["Hf", 0.2749, 0.9082, 0.5736], ["O", 0.8607, 0.8887, 0.5282], ["N", 0.6749, 0.6169, 0.6006], ["N", 0.8702, 0.3716, 0.4318], ["Hf", 0.9941, 0.192, 0.812], ["O", 0.6371, 0.007, 0.524], ["O", 0.3708, 0.8554, 0.9851], ["Nd", 0.2513, 0.4117, 0.8981], ["Nd", 0.9893, 0.8961, 0.828], ["Hf", 0.5227, 0.7125, 0.6259], ["Nd", 0.6775, 0.8017, 0.5514], ["Nd", 0.5934, 0.5415, 0.7275], ["O", 0.1217, 0.2175, 0.7727], ["O", 0.4439, 0.5567, 0.6234], ["O", 0.1663, 0.0112, 0.7196], ["Nd", 0.8424, 0.2059, 0.6406], ["N", 0.3949, 0.8968, 0.4363], ["O", 0.1369, 0.57, 0.7762], ["O", 0.8171, 0.4033, 0.6261], ["O", 0.7187, 0.9223, 0.7302], ["O", 0.1293, 0.7614, 0.8915], ["O", 0.5271, 0.6963, 0.5217], ["Nd", 0.2307, 0.3908, 0.7651], ["Nd", 0.9712, 0.9277, 0.5841], ["Hf", 0.1373, 0.6046, 0.5752], ["Nd", 0.6047, 0.3969, 0.9128], ["Hf", 0.7965, 0.0688, 0.7454], ["O", 0.7349, 0.5159, 0.9496], ["O", 0.3537, 0.5842, 0.8785], ["O", 0.5351, 0.401, 0.6817], ["Nd", 0.1683, 0.1835, 0.5887], ["Hf", 0.3585, 0.672, 0.5025], ["N", 0.7917, 0.6476, 0.5268], ["Nd", 0.517, 0.8897, 0.8277], ["Nd", 0.5307, 0.9025, 0.7113], ["O", 0.4083, 0.0591, 0.8421], ["Nd", 0.7769, 0.9886, 0.4733], ["N", 0.8929, 0.0551, 0.7949], ["N", 0.414, 0.8868, 0.7658], ["O", 0.038, 0.2333, 0.9488], ["O", 0.3415, 0.2684, 0.6147], ["Nd", 0.1225, 0.6259, 0.84], ["Nd", 0.7874, 0.0728, 0.9089], ["Hf", 0.8313, 0.5461, 0.5747], ["O", 0.8034, 0.7973, 0.4497], ["O", 0.4311, 0.8528, 0.8926], ["O", 0.4885, 0.0768, 0.682], ["O", 0.1295, 0.7807, 0.5742], ["Nd", 0.6372, 0.7861, 0.9087], ["N", 0.7878, 0.3931, 0.54], ["O", 0.8908, 0.1424, 0.7028], ["O", 0.3027, 0.5154, 0.9544], ["Nd", 0.1185, 0.103, 0.9], ["O", 0.1149, 0.0616, 0.8341], ["Nd", 0.9088, 0.3831, 0.907], ["O", 0.0719, 0.4862, 0.886], ["O", 0.891, 0.1164, 0.5848], ["O", 0.2977, 0.2118, 0.8872], ["Nd", 0.7983, 0.7348, 0.6558], ["O", 0.7989, 0.9071, 0.9584], ["Nd", 0.9461, 0.723, 0.495], ["O", 0.5346, 0.3332, 0.8509], ["O", 0.4836, 0.2636, 0.9471], ["Nd", 0.3186, 0.4288, 0.6537], ["Nd", 0.5977, 0.42, 0.6116], ["Nd", 0.7039, 0.3321, 0.8051], ["O", 0.7569, 0.4625, 0.8645], ["O", 0.157, 0.5037, 0.6214], ["O", 0.6513, 0.8464, 0.6172], ["O", 0.8281, 0.7121, 0.8897], ["O", 0.522, 0.385, 0.5452], ["O", 0.9997, 0.5519, 0.4588], ["Nd", 0.4735, 0.1074, 0.6166], ["Nd", 0.2535, 0.0223, 0.7819], ["O", 0.936, 0.6339, 0.6148], ["Nd", 0.9836, 0.4742, 0.658], ["O", 0.394, 0.8383, 0.6108], ["O", 0.292, 0.3081, 0.7064], ["O", 0.887, 0.1618, 0.497], ["O", 0.0056, 0.5436, 0.5437], ["Nd", 0.4871, 0.2404, 0.7248], ["O", 0.4149, 0.5854, 0.7613], ["N", 0.6268, 0.0819, 0.9703], ["O", 0.7412, 0.2666, 0.9145], ["O", 0.9064, 0.3401, 0.7937], ["O", 0.0452, 0.2616, 0.6414], ["O", 0.5476, 0.3914, 0.7691], ["O", 0.3365, 0.8414, 0.5233], ["O", 0.1578, 0.8258, 0.8009], ["O", 0.1175, 0.2597, 0.5224], ["Nd", 0.7375, 0.1931, 0.5482], ["O", 0.9315, 0.6743, 0.8163], ["O", 0.8972, 0.3848, 0.9817], ["O", 0.3671, 0.2031, 0.7787], ["N", 0.6095, 0.6971, 0.8454], ["O", 0.7346, 0.5346, 0.7856], ["O", 0.0497, 0.4067, 0.7175], ["O", 0.847, 0.5852, 0.701], ["O", 0.6701, 0.1789, 0.7576], ["Hf", 0.3871, 0.2438, 0.8348], ["Nd", 0.3111, 0.7245, 0.9231], ["Nd", 0.445, 0.9987, 0.5017], ["Nd", 0.0954, 0.2009, 0.7055], ["Hf", 0.7698, 0.6209, 0.8395], ["Nd", 0.1308, 0.8833, 0.6716], ["O", 0.9877, 0.9649, 0.4603], ["N", 0.635, 0.6105, 0.4368], ["Nd", 0.6327, 0.5245, 0.506], ["Nd", 0.9359, 0.5248, 0.7595], ["O", 0.6476, 0.2073, 0.6084], ["O", 0.9405, 0.8758, 0.6483], ["Nd", 0.9661, 0.7861, 0.9272], ["O", 0.2445, 0.0133, 0.9483], ["O", 0.1119, 0.014, 0.5412], ["N", 0.1356, 0.1327, 0.4414], ["N", 0.4282, 0.5123, 0.4706], ["O", 0.5688, 0.7123, 0.6819], ["Nd", 0.3456, 0.3827, 0.5182], ["N", 0.3559, 0.0646, 0.5597], ["Nd", 0.9531, 0.3865, 0.5013], ["O", 0.5204, 0.6997, 0.9582], ["O", 0.5875, 0.0495, 0.4455], ["Nd", 0.2706, 0.7248, 0.7531]]}, "definitions": "The barrier for holes is the channel's valence edge less the insulator's, and that for electrons is the insulator's conduction edge less the channel's. By our own rule, the glass's valence edge passes over one filled level for every 20 anions, which in oxides usually puts it 0.2 to 0.7 eV under the highest, and with nitrogen can put it further. Its conduction edge passes over up to as many empty levels that are spread over fewer than ten atoms.", "notes_on_the_results": {"why_null": "Most of this design's stacks have no gap, so charge can cross their interfaces and pin the line-up. The mean barriers are left null, as are those of each stack with no gap."}, "run_times": ["r²SCAN and HSE06 on the channel's crystal in our DFT code (8 atoms): 44 s on 16 vCPUs (Intel Xeon).", "melt, quench and vibrations of the glass with PET-MAD, 6 runs (98 atoms): 1,474 to 2,121 s each on 4 vCPUs (AMD EPYC).", "r²SCAN relaxation of the glass in our DFT code, 6 runs (98 atoms): 288 to 1,120 s each on 16 vCPUs (AMD EPYC, Intel Xeon).", "levels of the glass in our DFT code, once with HSE06 and twice with dielectric-dependent PBE0, 6 runs (98 atoms): 275 to 828 s each on 16 vCPUs (AMD EPYC, Intel Xeon).", "melt and quench of the insulator on the channel with PET-MAD, 10 runs (223 atoms): 652 to 1,247 s each on 16 vCPUs (AMD EPYC, Intel Xeon).", "r²SCAN relaxation of the stack in our DFT code, 10 runs (223 atoms): 467 to 997 s each on 16 vCPUs (AMD EPYC, Intel Xeon)."]}